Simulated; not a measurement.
{"formula": "CuInTiS3", "space_group": "P2_1/m", "property": "electric field gradients and quadrupole couplings", "method": {"name": "r²SCAN", "program": "dft", "known_error": "In our tests on 74 crystals, 83 quadrupole couplings of various elements lay typically 10% from the measured ones, and within 25% four times in five, though small ones can be far off."}, "notes": ["The gradients are for atoms at rest. Vzz is the tensor's principal value of largest size. A coupling is the size of eQVzz/h, for the isotope's tabulated quadrupole moment Q (Stone, IAEA, INDC(NDS)-0833, 2021). A site's number counts its element's sites in the structure's order.", "Spin–orbit coupling is left out, which can move the gradients at and beside In. In our tests it moved some heavy elements' by next to nothing, and Bi's in Bi₂Se₃ by over half.", "The remaining notes are on the crystal's structure and ground state.", "r²SCAN puts Cu's and Ag's filled d levels too high, so such a compound's gap is typically 0.6 to 1.1 eV too narrow, and can close."], "structure": {"cell": {"a": 8.117, "b": 3.584, "c": 8.961, "beta": 111.57}, "sites": [["Cu", "2e", 0.0785, 0.25, 0.1064], ["In", "2e", 0.2408, 0.25, 0.7472], ["Ti", "2e", 0.6917, 0.25, 0.6632], ["S", "2e", 0.1154, 0.25, 0.3687], ["S", "2e", 0.5312, 0.25, 0.3618], ["S", "2e", 0.7705, 0.25, 0.9441]], "relaxed_in": "r²SCAN", "starting_structure": "a calculated one from the Alexandria database"}, "values": {"sites": {"Cu": {"Vzz_1e21_V_per_m2": 1.88, "asymmetry": 0.26, "Vzz_axis": "at 15° to its shortest bond (to S)", "isotope": "63Cu", "quadrupole_coupling_size_MHz": 10.0, "highest_NQR_line_MHz": 5.06}, "In": {"Vzz_1e21_V_per_m2": 3.43, "asymmetry": 0.63, "isotope": "115In", "quadrupole_coupling_size_MHz": 64.0, "highest_NQR_line_MHz": 10.3}, "Ti": {"Vzz_1e21_V_per_m2": -2.87, "asymmetry": 0.23, "isotope": "49Ti", "quadrupole_coupling_size_MHz": 17.1, "highest_NQR_line_MHz": 3.65}, "S1": {"Vzz_1e21_V_per_m2": 3.22, "asymmetry": 0.08, "isotope": "33S", "quadrupole_coupling_size_MHz": 5.41, "highest_NQR_line_MHz": 2.71}, "S2": {"Vzz_1e21_V_per_m2": -2.98, "asymmetry": 0.45, "isotope": "33S", "quadrupole_coupling_size_MHz": 5.0, "highest_NQR_line_MHz": 2.58}, "S3": {"Vzz_1e21_V_per_m2": -3.61, "asymmetry": 0.77, "isotope": "33S", "quadrupole_coupling_size_MHz": 6.07, "highest_NQR_line_MHz": 3.32}}}, "ground_state": {"method": "r²SCAN", "program": "dft", "energy_above_hull_meV_per_atom": 89, "magnetic_order": "none"}, "notes_on_the_results": {"notes": ["By Löwdin's projections, Cu's d orbitals hold 9.71 electrons, and dxy + dx²−y² − (dxz + dyz)/2 − dz² is +0.05, with z along the axis of Vzz. These counts move charge from anions to cations, so they compare only between sites with like neighbours, and to about 0.03 electron. A positive imbalance makes Vzz more positive, but uneven p orbitals, which aren't counted, often outweigh it."]}, "run_times": {"this_property": ["r²SCAN single point with electric field gradients (12 atoms, 168 k-points): 22 s on 4 vCPUs (AMD EPYC).", "r²SCAN single point (12 atoms, 168 k-points): 29 s on 4 vCPUs (AMD EPYC).", "Together these used 3.4 vCPU-minutes."]}}